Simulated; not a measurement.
{"formula": "TlRuCl6", "space_group": "C2/c", "property": "refractive index and optical absorption", "method": {"name": "r²SCAN+rVV10 by independent particles, moved to HSE06's gap, without excitons, local fields, phonons or spin–orbit coupling", "program": "dft", "known_error": "We have no test on magnets, and in our tests on 54 other crystals with direct gaps over 1.2 eV, it missed the refractive index measured below the gap by 3% on average."}, "notes": ["Spin–orbit coupling, which is left out, may change the gap and this spectrum.", "The onsets share the error of HSE06's gap. In our one test on a magnet of a 4d or 5d metal HSE06's gap was about 2 eV wider than the measured one, and in 44 magnetic insulators of 3d metals it missed by 0.7 eV on average.", "The remaining notes are on the crystal's structure and ground state.", "Without a U, the gap in r²SCAN+rVV10 of a compound with moments on an open d shell can be several times too narrow.", "The magnetic orders were compared without spin–orbit coupling, which is strong on Ru, and can change which is lowest.", "r²SCAN+rVV10 can choose the wrong magnetic order, or give one to a crystal that really has none."], "caution": "Some of these results are doubtful; see the notes after them.", "structure": {"cell": {"a": 9.68, "b": 8.105, "c": 10.51, "beta": 93.48}, "sites": [["Tl", "4e", 0, 0.5132, 0.25], ["Ru", "4c", 0.25, 0.25, 0], ["Cl", "8f", 0.0332, 0.1748, 0.9207], ["Cl", "8f", 0.1862, 0.2082, 0.2065], ["Cl", "8f", 0.1827, 0.4766, 0.5067]], "relaxed_in": "r²SCAN+rVV10", "starting_structure": "a calculated one from the Alexandria database"}, "values": {"refractive_index_at_long_wavelengths": 3.23, "electronic_permittivity": 10.4, "refractive_index_at_589_nm": 2.27, "refractive_index_at_589_nm_by_polarisation": {"nearly perpendicular to the bc plane": 2.11, "along b": 2.4, "at 4° from c": 2.43}, "birefringence_at_long_wavelengths": 0.297, "birefringence_at_589_nm": 0.321, "abbe_number": null, "onset_of_direct_absorption_at_1_per_μm_eV": 0.66, "onset_above_band_gap_eV": 0.02, "onset_of_direct_absorption_at_10_per_μm_eV": 0.85, "direct_absorption_at_589_nm_per_μm": 25, "efficiency_of_an_ideal_solar_cell_0.5_μm_thick_by_direct_absorption_percent": 20.5}, "ground_state": {"method": "r²SCAN+rVV10", "program": "dft", "energy_above_hull_meV_per_atom": 22, "magnetic_order": "antiferromagnetic"}, "notes_on_the_results": {"notes": ["Every transition is moved up by 0.38 eV, which makes the least direct gap 0.64 eV, as in HSE06. That is also its band gap.", "The transition across r²SCAN+rVV10's least direct gap is weak: its Kane energy 2|p|²/m is 0.21 eV, as a mean over polarisations. That is summed over the 2 transitions within about 0.03 eV of the lowest. No transition at that point up to 3.0 eV higher has a mean Kane energy of 1 eV.", "Some polarisation reaches 1 per μm at 0.64 eV, and at 0.81 eV all of them do, a spread of 0.17 eV. The first polarisation lies at 31° from c and the last at 19° from a, 74° apart.", "Up to 8 eV, the mean ε₂, smoothed by 0.1 eV, has peaks of 13 at 1.0 eV, 5.2 at 2.0 eV, 4.1 at 4.3 eV and 5.3 at 6.3 eV.", "Light of 589 nm lies above the direct gap, so the index there is the real part of a complex one, which we haven't tested and which can change fast with the wavelength. The mean index doesn't rise from 656 nm to 486, where it is 2.51 and 1.64, so it has no Abbe number.", "Sunlight (AM1.5G) offers 61.1 mA/cm² above the band gap of 0.64 eV, of which a film 500 nm thick on a mirror, with no reflection at its front, absorbs 60.4. With only the radiative loss of a perfect absorber with that gap, a film's efficiency would be 20.5%. That is as uncertain as the absorption near the edge.", "The shift exceeds the gap that it corrects, so the strength of the absorption near the edge is uncertain. Where that absorption is strong, the index is uncertain too, even at long wavelengths. In a magnet one shift for all transitions is crude, and those within an ion's own shell, which colour many such crystals, are missing. With Tl, spin–orbit coupling could lower the edge by anything from almost nothing to about 1.2 eV, and no value from this spectrum is corrected for that. If p, d or f levels of Tl form a band edge, spin–orbit coupling mixes them, which can brighten a weak or forbidden transition, though not one that parity forbids, and can shrink the spread between polarisations.", "The remaining notes are on the crystal's structure and ground state.", "The ground state's band edges weren't searched for again with spin–orbit coupling, so its gap with that may be too wide."]}, "run_times": {"this_property": ["HSE06 single point with band energies, 3 runs (32 atoms, 12 k-points, spin-polarised): from 52 s (bands at 7 k-points) to 2.5 min (bands at 9 k-points) on 32 vCPUs, summing to 5.5 min.", "PBEsol+U single point, 6 runs (32 atoms, 6 k-points, spin-polarised): 11 to 25 s each on 4 vCPUs, summing to 2.0 min.", "PBEsol+U search for the lowest filling of the orbitals (32 atoms, 6 k-points, spin-polarised, light settings): 5.2 min on 4 vCPUs (Intel Xeon).", "r²SCAN+rVV10 single point with independent-particle optics (32 atoms, 48 k-points, 24-point k-mesh for the optics, 310 bands, k·p interpolation between the k-points, spin-polarised): 3.2 min on 16 vCPUs (Intel Xeon).", "r²SCAN+rVV10 single point with independent-particle optics (32 atoms, 48 k-points, 1 k-point for the optics, 60 empty bands, spin-polarised): 91 s on 16 vCPUs (Intel Xeon).", "Together these used 4.7 vCPU-hours."]}}